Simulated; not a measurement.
{"formula": "YMoN3", "space_group": "P2_1/m", "property": "band gap", "method": {"name": "HSE06, without phonons or spin–orbit coupling, but for the values that name the coupling", "program": "dft", "known_error": "In our tests on 150 semiconductors to which it gave 1 to 4 eV, HSE06 missed the measured gap by 0.3 eV on average, and was up to about 1 eV too narrow in ionic ones."}, "notes": ["HSE06's band edges were sought on its k-mesh, at points where the ground state's bands lie at or near their edges, and where its own levels pointed to a narrower gap. So a place that symmetry doesn't fix is usually taken from those bands, and is only rough.", "Coordinates of k are in the reciprocal axes of the conventional cell."], "structure": {"cell": {"a": 5.565, "b": 3.661, "c": 8.011, "beta": 109.86}, "sites": [["Y", "2e", 0.2186, 0.25, 0.1839], ["Mo", "2e", 0.1603, 0.25, 0.6749], ["N", "2e", 0.0766, 0.25, 0.8789], ["N", "2e", 0.497, 0.25, 0.7317], ["N", "2e", 0.9938, 0.25, 0.3905]], "relaxed_in": "r²SCAN", "starting_structure": "a calculated one from the Alexandria database"}, "values": {"band_gap_eV": 2.23, "gap_type": "indirect", "valence_top_at": "near k = (0.49, 0.27, −0.5)", "conduction_bottom_at": "Γ", "least_direct_gap_eV": 2.31, "least_direct_gap_at": "Γ", "band_gap_with_spin_orbit_eV": 2.23}, "ground_state": {"method": "r²SCAN", "program": "dft", "energy_above_hull_meV_per_atom": 17, "band_gap_eV": 1.52, "magnetic_order": "none"}, "notes_on_the_results": {"notes": ["Spin–orbit coupling doesn't change the gap in r²SCAN on this structure, and so is taken not to change HSE06's.", "The remaining notes are on the crystal's structure and ground state.", "The crystal lies 17 meV per atom above another structure of this formula, one from the Materials Project in space group C2/c."]}, "run_times": {"this_property": ["HSE06 single point with band energies (10 atoms, 60 k-points, bands at 5 k-points): 16 s on 16 vCPUs (AMD EPYC).", "r²SCAN+SOC single point with band energies (10 atoms, 60 k-points, with a search for the band edges over many further k-points): 10 s on 16 vCPUs (AMD EPYC).", "Together these used 6.9 vCPU-minutes.", "Of these, the runs added for a study of the band edges with spin–orbit coupling (methods run: r²SCAN+SOC) used 2.7 vCPU-minutes.", "A calculation may also rest on runs that weren't added for it."]}}